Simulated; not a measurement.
{"material": "R-3c GaF₃(11-20) on P-3m1 SrMg₂As₂(10-11)", "family": "junctions of semiconductors and insulators", "design": {"substrate": "SrMg2As2", "film": "GaF3", "fit": 1}, "method": "One abrupt interface between two stoichiometric slabs in vacuum, at 0 K, with the film strained to the substrate. Indices are on the axes of each space group's standard setting. Each crystal was relaxed beforehand in r²SCAN+rVV10 in VASP. The learned potential PET-MAD ranked its faces and endings, and with D3 chose the arrangement, and but for magnetic metals and some other magnets set the film's thinning and inner displacements and each slab's far face, which DFT holds as they are. r²SCAN+rVV10 in our DFT code (PAW, 480 eV, dipole correction) relaxed up to 6 Å on each side of the interface, and the same atoms of each slab alone, for up to three pairs of endings. The values are those of the pair with the highest work of separation less the cost of its two cuts, which is the potential's less what the bare slabs gain in DFT. Band edges are those of the unstrained bulk crystals in HSE06, plus any spin–orbit shift from r²SCAN in VASP, lined up by the atoms' potentials in each slab's middle, and followed to the interface along any field there.", "check_against_measurements": {"summary": "The valence offsets were compared with published measurements on 103 pairs, whatever face was measured, and the conduction offsets on 40, many of them derived from measured gaps. They were 0.91 and 0.93 eV off (root mean square). Half of the valence offsets were within 0.38 eV, but 19 missed by over 1 eV, and the worst by 3.9 eV. Sorted afterwards, those with a face that is said to be made neutral by a partly filled plane, or with a warning of a field, did no better than predicting no change, and those with a gap of over 6 eV were about 1.2 eV off. The work and the dipole are unchecked. About a fifth of the library was added after this comparison: most of its magnets, ordered alloys and semimetals, every crystal of over 24 atoms, and those with Pr, Nd or a noble gas.", "properties": {"valence offset": {"bar": "missed, with a mean error in a change of 0.92 eV, against a bar of 0.35 and 1.76 for predicting no change", "least_change_taken_as_resolved": "0.95 eV"}, "conduction offset": {"bar": "missed, with a mean error in a change of 0.70 eV, against a bar of 0.35 and 1.42 for predicting no change", "least_change_taken_as_resolved": "0.95 eV"}}}, "known_limit": "Our DFT code often warns that a k-mesh, which is shifted off Γ, lacks the crystal's symmetry. For 107 bulk crystals with that warning, the HSE06 gaps were within 0.1 eV of VASP's. Its effect on the slabs is untested.", "warnings": ["Nothing tests how far the two crystals would react in time, or whether this interface could be grown. Other faces, endings or oxygen contents can give very different values."], "caution": "Some of these results are doubtful; see the notes after them.", "substrate": {"formula": "SrMg2As2", "space_group": "P-3m1", "lattice_lengths_A": [4.402, 4.402, 7.389], "face": "(10-11)", "cells_in_the_ending": 1, "outer_planes_before_relaxing": "Mg, SrAs at 0.9 Å, As at 1.2 Å, Mg at 2.0 Å", "on_the_relaxed_bare_face": "each element's outermost atom lies at a depth of 0.0 Å for Mg, 0.4 Å for As and 0.7 Å for Sr", "hse06_gap_eV": 1.86, "r2scan_rvv10_gap_without_spin_orbit_coupling_eV": 1.7, "spin_orbit_coupling_included": true, "bare_ionisation_energy_eV": 4.01, "bare_electron_affinity_eV": 2.16}, "film": {"formula": "GaF3", "space_group": "R-3c", "lattice_lengths_A": [4.829, 4.829, 13.186], "face": "(11-20)", "cells_in_the_ending": 1, "outer_planes_before_relaxing": "F₃, Ga₂ at 0.9 Å, F₃ at 1.7 Å, F₃ at 2.5 Å", "on_the_relaxed_bare_face": "each element's outermost atom lies at a depth of 0.0 Å for F and 1.3 Å for Ga", "note": "The lattice lengths are the unstrained crystal's, and the bare levels the strained film's.", "hse06_gap_eV": 7.76, "r2scan_rvv10_gap_without_spin_orbit_coupling_eV": 6.19, "spin_orbit_coupling_included": true, "bare_ionisation_energy_eV": 13.37, "bare_electron_affinity_eV": 5.61}, "fit": "2 cells of GaF₃(11-20) on 2 of SrMg₂As₂(10-11), with [1-100] along [2-1-1-3], in 73.2 Å² and 188 atoms; the film is strained by +4.5% and −4.7% in the plane and −0.5% along its normal", "values": {"valence_offset_eV": -6.89, "conduction_offset_eV": -0.99, "work_of_separation_J_per_m2": 0.89, "shortest_distance_across_A": 1.9, "interface_dipole_eV": 2.47, "alignment": "staggered (type II), with the lower conduction edge in GaF₃ and the higher valence edge in SrMg₂As₂"}, "standard_errors": {}, "definitions": {"valence_offset_eV": "The film's valence edge less the substrate's.", "conduction_offset_eV": "The film's conduction edge less the substrate's.", "work_of_separation_J_per_m2": "The energy to part the interface into two relaxed slabs, with the film still strained.", "shortest_distance_across_A": "The shortest distance between an atom of the substrate and one of the film.", "interface_dipole_eV": "How far joining raises the film's levels against the substrate's, from where a common vacuum level puts them."}, "search": ["the learned potential PET-MAD, with D3's dispersion, relaxed 32 placings, and has a work of separation of 1.13 J/m² for this one", "SrMg₂As₂ ends, before relaxing and in one cell of its face, in Mg, SrAs at 0.9 Å, As at 1.2 Å, Mg at 2.0 Å", "GaF₃ ends, before relaxing and in one cell of its face, in F₃, Ga₂ at 0.9 Å, F₃ at 1.7 Å, F₃ at 2.5 Å"], "other_endings": [], "bonding": "shortest distance across 1.90 Å (F–Mg, the film's atom first); contacts within 1.17 times their covalent radii and 0.7 Å of both atoms' shortest: F–Mg 2.7 per nm² at 1.90–1.92 Å, F–Sr 2.7 per nm² at 2.42–2.50 Å, Ga–As 1.4 per nm² at 2.50 Å", "structure": {"cell_A": [[2.201, 8.314, 0.0], [-8.804, 0.0, 0.0], [0.0, 0.0, 53.76]], "symbols": "Mg As Sr As Mg Mg As Sr As Mg Mg As Sr As Mg Mg As Sr As Mg Mg As Sr As Mg Mg As Sr As Mg Mg As Sr As Mg Mg As Sr As Mg Mg As Sr As Mg Mg As Sr As Mg Mg As Sr As Mg Mg As Sr As Mg F F F Ga Ga F F F F F F Ga Ga F F F F F F Ga Ga F F F F F F Ga Ga F F F F F F Ga Ga F F F F F F Ga Ga F F F F F F Ga Ga F F F F F F Ga Ga F F F F F F Ga Ga F F F F F F Ga Ga F F F F F F Ga Ga F F F F F F Ga Ga F F F F F F Ga Ga F F F F F F Ga Ga F F F F F F Ga Ga F F F F F F Ga Ga F F F", "substrate_atoms": 60, "positions_from_the_learned_potential_A": [[-2.2, 4.29, 7.23], [-4.4, 5.59, 7.65], [-2.2, 7.93, 7.91], [-2.2, 1.86, 8.15], [-4.4, 3.1, 8.98], [-4.4, 6.01, 10.29], [-2.2, 7.33, 11.04], [-2.2, 1.33, 11.31], [-4.4, 3.62, 11.58], [-2.2, 4.93, 12.3], [-2.2, 7.78, 13.69], [-2.2, 0.76, 14.45], [-4.4, 3.07, 14.69], [-2.2, 5.38, 14.93], [-4.4, 6.68, 15.69], [-2.2, 1.21, 17.08], [-4.4, 2.51, 17.84], [-2.2, 4.82, 18.08], [-4.4, 7.12, 18.32], [-4.4, 0.11, 19.08], [-4.4, 2.96, 20.47], [-2.21, 4.28, 21.1], [-4.41, 6.57, 21.5], [-4.42, 0.57, 21.71], [-2.18, 1.84, 22.4], [-2.19, 4.77, 23.7], [-4.4, 6.04, 24.58], [-2.15, 8.27, 24.96], [-2.12, 2.31, 24.89], [-4.23, 3.57, 25.57], [-6.6, 4.29, 7.23], [-0.0, 5.59, 7.65], [-6.6, 7.93, 7.91], [-6.6, 1.86, 8.15], [-0.0, 3.1, 8.98], [-0.0, 6.01, 10.29], [-6.6, 7.33, 11.04], [-6.6, 1.33, 11.31], [-0.0, 3.62, 11.58], [-6.6, 4.93, 12.3], [-6.6, 7.78, 13.69], [-6.6, 0.76, 14.45], [-0.0, 3.07, 14.69], [-6.6, 5.38, 14.93], [0.0, 6.68, 15.69], [-6.6, 1.21, 17.08], [0.0, 2.51, 17.84], [-6.6, 4.82, 18.08], [-0.0, 7.12, 18.32], [0.0, 0.11, 19.08], [-0.0, 2.96, 20.47], [-6.6, 4.23, 21.25], [0.01, 6.57, 21.45], [0.03, 0.55, 21.71], [-6.62, 1.85, 22.51], [-6.6, 4.83, 23.9], [-0.03, 6.07, 24.45], [2.16, 8.26, 25.18], [-6.55, 2.36, 25.44], [-0.12, 3.77, 25.64], [-6.01, 5.93, 46.53], [0.04, 6.13, 46.47], [-1.28, 3.91, 45.83], [0.07, 5.03, 45.13], [-5.96, 6.96, 45.15], [1.47, 5.98, 44.26], [-3.36, 4.37, 44.38], [0.78, 3.46, 44.38], [-1.03, 5.52, 43.7], [-1.55, 2.3, 43.73], [-0.19, 8.06, 43.49], [-1.0, 0.76, 42.8], [-1.59, 7.06, 42.8], [-2.95, 6.0, 42.1], [1.08, 4.43, 41.89], [1.83, 7.56, 41.89], [-5.34, 5.49, 41.31], [-0.55, 6.5, 41.3], [-1.29, 3.91, 41.09], [0.08, 4.95, 40.38], [-5.97, 7.03, 40.38], [1.46, 5.99, 39.68], [-3.32, 4.44, 39.49], [0.73, 3.4, 39.48], [-0.93, 5.46, 38.87], [-1.66, 2.37, 38.87], [-0.19, 8.07, 38.69], [-1.02, 0.8, 37.98], [-1.56, 7.03, 37.98], [-2.94, 5.99, 37.27], [1.08, 4.44, 37.09], [1.83, 7.55, 37.08], [-5.33, 5.46, 36.47], [-0.56, 6.52, 36.47], [-1.29, 3.91, 36.29], [0.08, 4.95, 35.58], [-5.97, 7.03, 35.57], [1.46, 5.99, 34.87], [-3.32, 4.44, 34.69], [0.73, 3.4, 34.68], [-0.93, 5.46, 34.06], [-1.66, 2.37, 34.06], [-0.19, 8.07, 33.89], [-1.02, 0.8, 33.17], [-1.56, 7.03, 33.17], [-2.95, 5.99, 32.44], [1.15, 4.42, 32.21], [1.78, 7.53, 32.26], [-5.3, 5.44, 31.59], [-0.58, 6.41, 31.62], [-1.24, 3.85, 31.37], [0.16, 4.88, 30.71], [-5.97, 7.01, 30.84], [1.47, 6.03, 30.02], [-3.31, 4.47, 29.97], [0.79, 3.39, 29.71], [-0.89, 5.48, 29.18], [-1.77, 2.35, 29.16], [-0.25, 8.09, 29.5], [-4.23, 5.05, 28.51], [-1.55, 7.08, 28.61], [0.19, 1.6, 27.6], [0.49, 4.2, 27.38], [1.14, 7.75, 27.36], [-2.71, 1.77, 46.53], [-5.46, 1.98, 46.47], [-4.59, 8.07, 45.83], [-5.43, 0.87, 45.13], [-2.66, 2.81, 45.15], [-4.03, 1.83, 44.26], [-0.06, 0.21, 44.38], [-2.52, 7.62, 44.38], [-6.53, 1.36, 43.7], [-4.86, 6.46, 43.73], [-5.69, 3.91, 43.49], [-4.3, 4.92, 42.8], [-7.09, 2.91, 42.8], [0.35, 1.84, 42.1], [-4.42, 0.28, 41.89], [-3.67, 3.4, 41.89], [-2.04, 1.34, 41.31], [-6.06, 2.34, 41.3], [-4.59, 8.07, 41.09], [-5.42, 0.8, 40.38], [-2.66, 2.88, 40.38], [-4.04, 1.83, 39.68], [-0.02, 0.28, 39.49], [-2.57, 7.55, 39.48], [-6.43, 1.3, 38.87], [-4.96, 6.52, 38.87], [-5.69, 3.91, 38.69], [-4.32, 4.95, 37.98], [-7.07, 2.88, 37.98], [0.36, 1.83, 37.27], [-4.42, 0.28, 37.09], [-3.67, 3.4, 37.08], [-2.03, 1.3, 36.47], [-6.06, 2.37, 36.47], [-4.59, 8.07, 36.29], [-5.42, 0.8, 35.58], [-2.66, 2.88, 35.57], [-4.04, 1.83, 34.87], [-0.02, 0.28, 34.69], [-2.57, 7.55, 34.68], [-6.43, 1.3, 34.06], [-4.96, 6.52, 34.06], [-5.69, 3.91, 33.89], [-4.32, 4.95, 33.17], [-7.07, 2.88, 33.17], [0.36, 1.83, 32.44], [-4.38, 0.26, 32.16], [-3.69, 3.38, 32.28], [-2.01, 1.29, 31.62], [-6.07, 2.42, 31.62], [-4.61, 8.11, 31.47], [-5.49, 0.9, 30.76], [-2.68, 2.84, 30.82], [-4.08, 1.9, 30.02], [-8.7, 0.29, 29.93], [-2.78, 7.62, 29.84], [-6.36, 1.46, 29.08], [-5.02, 6.59, 29.16], [-5.89, 4.22, 28.56], [-1.09, 0.72, 28.63], [-7.12, 2.86, 27.97], [-2.91, 6.11, 27.71], [-1.56, 8.28, 27.29], [-3.72, 3.71, 27.41]], "relaxed_positions_A": [[-2.2, 4.29, 7.23], [-4.4, 5.59, 7.65], [-2.2, 7.93, 7.91], [-2.2, 1.86, 8.15], [-4.4, 3.1, 8.98], [-4.4, 6.01, 10.29], [-2.2, 7.33, 11.04], [-2.2, 1.33, 11.31], [-4.4, 3.62, 11.58], [-2.2, 4.93, 12.3], [-2.2, 7.78, 13.69], [-2.2, 0.76, 14.45], [-4.4, 3.07, 14.69], [-2.2, 5.38, 14.93], [-4.4, 6.68, 15.69], [-2.2, 1.21, 17.08], [-4.4, 2.51, 17.84], [-2.2, 4.82, 18.08], [-4.4, 7.12, 18.32], [-4.4, 0.11, 19.08], [-4.4, 2.96, 20.47], [-2.21, 4.27, 21.15], [-4.41, 6.56, 21.51], [-4.41, 0.56, 21.74], [-2.17, 1.84, 22.43], [-2.17, 4.75, 23.74], [-4.4, 6.0, 24.74], [-2.13, 8.25, 24.93], [-2.08, 2.27, 24.96], [-4.2, 3.52, 25.59], [-6.6, 4.29, 7.23], [-0.0, 5.59, 7.65], [-6.6, 7.93, 7.91], [-6.6, 1.86, 8.15], [-0.0, 3.1, 8.98], [-0.0, 6.01, 10.29], [-6.6, 7.33, 11.04], [-6.6, 1.33, 11.31], [-0.0, 3.62, 11.58], [-6.6, 4.93, 12.3], [-6.6, 7.78, 13.69], [-6.6, 0.76, 14.45], [0.0, 3.07, 14.69], [-6.6, 5.38, 14.93], [0.0, 6.68, 15.69], [-6.6, 1.21, 17.08], [0.0, 2.51, 17.84], [-6.6, 4.82, 18.08], [0.0, 7.12, 18.32], [0.0, 0.11, 19.08], [0.0, 2.96, 20.47], [-6.6, 4.23, 21.29], [0.01, 6.56, 21.46], [0.03, 0.54, 21.73], [-6.61, 1.82, 22.41], [-6.6, 4.8, 23.92], [-0.02, 6.06, 24.5], [2.17, 8.24, 25.14], [-6.52, 2.34, 25.42], [-0.12, 3.78, 25.69], [-6.02, 5.97, 46.47], [0.03, 6.18, 46.41], [-1.3, 3.96, 45.77], [0.06, 5.08, 45.08], [-5.97, 7.01, 45.09], [1.45, 6.03, 44.2], [-3.38, 4.41, 44.32], [0.77, 3.51, 44.32], [-1.04, 5.56, 43.65], [-1.57, 2.35, 43.68], [-0.2, 8.11, 43.43], [-1.01, 0.81, 42.74], [-1.6, 7.11, 42.74], [-2.96, 6.04, 42.05], [1.07, 4.48, 41.84], [1.82, 7.6, 41.83], [-5.35, 5.54, 41.26], [-0.57, 6.54, 41.25], [-1.31, 3.96, 41.04], [0.07, 5.0, 40.33], [-5.98, 7.08, 40.32], [1.45, 6.04, 39.62], [-3.34, 4.49, 39.44], [0.72, 3.44, 39.43], [-0.95, 5.51, 38.81], [-1.67, 2.41, 38.81], [-0.2, 8.12, 38.64], [-1.03, 0.84, 37.92], [-1.58, 7.08, 37.92], [-2.95, 6.04, 37.22], [1.07, 4.49, 37.03], [1.82, 7.6, 37.03], [-5.35, 5.51, 36.41], [-0.57, 6.57, 36.41], [-1.31, 3.96, 36.24], [0.07, 5.0, 35.52], [-5.98, 7.08, 35.52], [1.45, 6.04, 34.82], [-3.34, 4.49, 34.63], [0.72, 3.44, 34.62], [-0.95, 5.51, 34.01], [-1.67, 2.41, 34.01], [-0.2, 8.12, 33.83], [-1.03, 0.84, 33.12], [-1.58, 7.08, 33.12], [-2.97, 6.04, 32.42], [1.11, 4.47, 32.23], [1.79, 7.59, 32.24], [-5.35, 5.51, 31.61], [-0.58, 6.45, 31.62], [-1.3, 3.94, 31.38], [0.15, 4.89, 30.67], [-5.97, 7.06, 30.76], [1.45, 6.07, 30.03], [-3.37, 4.52, 29.88], [0.78, 3.4, 29.8], [-0.9, 5.54, 29.2], [-1.75, 2.41, 29.16], [-0.25, 8.15, 29.48], [-4.28, 5.09, 28.35], [-1.52, 7.13, 28.56], [0.23, 1.57, 27.59], [0.5, 4.15, 27.44], [1.09, 7.76, 27.34], [-2.72, 1.82, 46.47], [-5.47, 2.02, 46.41], [-4.6, 8.11, 45.77], [-5.45, 0.92, 45.08], [-2.67, 2.85, 45.09], [-4.05, 1.87, 44.2], [-0.07, 0.26, 44.32], [-2.54, 7.67, 44.32], [-6.54, 1.41, 43.65], [-4.87, 6.5, 43.68], [-5.71, 3.95, 43.43], [-4.32, 4.97, 42.74], [-7.11, 2.95, 42.74], [0.34, 1.89, 42.05], [-4.43, 0.32, 41.84], [-3.68, 3.44, 41.83], [-2.05, 1.38, 41.26], [-6.07, 2.39, 41.25], [-4.61, 8.12, 41.04], [-5.44, 0.84, 40.33], [-2.68, 2.92, 40.32], [-4.06, 1.88, 39.62], [-0.03, 0.33, 39.44], [-2.58, 7.6, 39.43], [-6.45, 1.35, 38.81], [-4.97, 6.57, 38.81], [-5.71, 3.96, 38.64], [-4.34, 5.0, 37.92], [-7.08, 2.92, 37.92], [0.35, 1.88, 37.22], [-4.44, 0.33, 37.03], [-3.69, 3.44, 37.03], [-2.05, 1.35, 36.41], [-6.07, 2.41, 36.41], [-4.61, 8.12, 36.24], [-5.44, 0.84, 35.52], [-2.68, 2.92, 35.52], [-4.06, 1.88, 34.82], [-0.03, 0.33, 34.63], [-2.58, 7.6, 34.62], [-6.45, 1.35, 34.01], [-4.97, 6.57, 34.01], [-5.71, 3.96, 33.83], [-4.34, 5.0, 33.12], [-7.08, 2.92, 33.12], [0.35, 1.88, 32.42], [-4.42, 0.3, 32.17], [-3.71, 3.44, 32.25], [-2.04, 1.39, 31.61], [-6.06, 2.44, 31.62], [-4.62, 8.14, 31.45], [-5.5, 0.92, 30.7], [-2.7, 2.94, 30.74], [-4.09, 1.93, 30.02], [-8.75, 0.33, 29.9], [-2.74, 7.64, 29.84], [-6.38, 1.47, 29.09], [-5.02, 6.62, 29.14], [-5.89, 4.21, 28.6], [-1.12, 0.77, 28.56], [-7.02, 2.83, 27.82], [-2.86, 6.13, 27.69], [-1.61, 8.38, 27.29], [-3.71, 3.62, 27.44]], "largest_force_eV_per_A": 0.08}, "notes_on_the_results": {"warnings": ["The calculated cell of GaF₃ differs in shape from its measured one by over 5%, so the fit and the strains may not be the real crystal's."]}, "run_times": ["structure search with the learned potential PET-MAD and D3 (188 atoms): 567 s on 16 vCPUs (Intel Xeon).", "r²SCAN+rVV10 potentials and edges of a bulk crystal in our DFT code, 2 runs (5 to 8 atoms): 5 to 7 s each on 16 vCPUs (AMD EPYC).", "HSE06 band edges of a bulk crystal in our DFT code, 2 runs (5 to 8 atoms): 12 to 15 s each on 16 vCPUs (AMD EPYC, Intel Xeon).", "r²SCAN+rVV10 relaxation of a slab in our DFT code, 3 runs (60 to 188 atoms): 20 to 533 s each on 16 vCPUs (AMD EPYC).", "r²SCAN+rVV10 single point of a slab in our DFT code, 3 runs (60 to 188 atoms): 55 to 347 s each on 16 vCPUs (AMD EPYC)."]}